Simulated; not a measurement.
{"step": "Sc(CH3)Br2* + H* → ScBr2* + CH4*", "face": "Al₃Sc(111)", "about": "Part of a network of reactions for the thermal atomic layer deposition of Al3Sc on itself. The slab was cut from the crystal at rev-vdW-DF2's lattice (a = 4.094 Å), and is 7.3 Å thick, with its lowest 50% of atoms held and Al and Sc outermost. In rev-vdW-DF2 it had the lowest surface energy of 9 endings of 5 low-index faces that aren't polar, each in its smallest cell, at chemical potentials midway between those of the film's equilibria with its two neighbouring solids. In rev-vdW-DF2's tests of this slab with Cl, CO and an adatom, a finer k-mesh than the energies' moved an energy of adsorption by up to 0.03 eV (2.3%), a wider cell (where the site was the same) by 0.04 eV (2.8%), and more held layers by 0.11 eV (7.6%), where the percentages are of those energies' mean size.", "method": "Plane-wave PAW DFT in our DFT code. rev-vdW-DF2 made the structures and vibrations, from starts that learned potentials proposed, and r²SCAN+rVV10, optB88-vdW and RPBE are single points on those structures. optB88-vdW is close kin to rev-vdW-DF2, so their agreement shows little, and RPBE has no dispersion, so it binds large fragments too weakly. A star marks what is adsorbed. Each fragment is alone in its cell on a clean face, where a film that grows is crowded and rough. Energies are electronic, with no zero-point energy unless they say so. The slab is Al48Sc16, with its lowest 32 atoms held, in a cell of 1.16 nm² by 25 Å, with a dipole correction. Its k-mesh is 2×2 shifted for structures and 3×3 shifted for energies, which are extrapolated from a Gaussian smearing of 0.2 eV. Each energy had a search for lower electronic states. rev-vdW-DF2's also tested for a magnet, and the other methods have spin only where it found one. Wavenumbers are with the slab held still, so by the reduced mass the stretch of a bond to one of its atoms is too low, by up to about half where that atom is much the lighter. Reactants and products are each at their lowest found, and apart, from runs that aren't among those timed here. Atoms count as bonded within 1.22 times the sum of their covalent radii plus 0.1 Å, and hollows of different stacking aren't told apart.", "search": "The learned potential PET-MAD began 18 scans and 40 guesses with the bonds half made, and refined the lowest, which it also tried at 24 other places. Another learned potential climbed from 32 copies of the lowest tops. DFT tried 2 of the lowest paths, and a lower one may exist. Moves between sites and conformers are taken to be faster than the step. One calculator jumped between all these structures, which is the likely cause of any warning on its trajectory's energy.", "known_errors": ["Against 15 barriers of small molecules on Ru, Rh, Ir and NiAl, derived from measurements (three are those of functionals that match molecular beams, one of them RPBE), the mean absolute error was 0.41 eV (46% of the mean size) in rev-vdW-DF2, 0.50 (55%) in r²SCAN+rVV10, 0.35 (39%) in optB88-vdW and 0.16 (18%) in RPBE. On average rev-vdW-DF2 put the 7 from the gas 0.56 eV (77%) too low, the 5 splittings on the surface 0.29 eV (31%) too low and the 3 recombinations 0.28 eV (22%) too high. In rev-vdW-DF2, 29 differences between them of over 0.2 eV (0.87 on average) were 58% off, and 86% had the right sign. So rev-vdW-DF2 missed our pass mark (0.2 eV and 25%, with differences under 50% off and 85% right in sign). RPBE met it. Trends between faces are barely tested. No measured case had a halogen, a precursor or a large ligand, or was on Mo or a silicide.", "In all 26 whole reactions that were checked against tabulated enthalpies (of metal halides, carbonyls and RuO₄), all four methods put the way from the gaseous precursor to the film too far uphill, by a mean 1.6 to 1.9 eV a molecule (47% to 57% of the mean size). Their spread doesn't show this error, and how it's shared among the steps is unknown.", "A random 162 steps were searched again on PET-MAD alone, about three times as hard and from another seed. In rev-vdW-DF2 its top was over 0.1 eV lower (about 14% of a typical barrier) in 24, and that much higher in 11. Only 10 of the lower ones were converged saddles that lead to the products, and those were at most 0.5 eV lower.", "As a test of the program alone, VASP made r²SCAN+rVV10 single points on the same structures for 1099 steps of smaller fragments without spin. Its barriers differed from our DFT code's by a mean 0.004 eV (0.6% of their mean size), and by at most 0.03."], "outcome": "The top is a saddle that was converged on DFT's forces, with a negative curvature along its mode. DFT relaxations from its two sides gave the structures before and after it. Those could stop at 0.05 eV/Å, so either may be a shelf and no true minimum. It's the highest point of a path of several stages, not all of which DFT followed.", "top_above_the_reactants_eV": {"rev-vdW-DF2": 0.82, "r²SCAN+rVV10": 0.89, "optB88-vdW": 0.87, "RPBE": 0.74, "range": "0.15 eV, 18% of their mean size (0.07 eV without RPBE)"}, "reaction_energy_eV": {"rev-vdW-DF2": 0.08, "r²SCAN+rVV10": 0.12, "optB88-vdW": 0.12, "RPBE": -0.22, "range": "0.34 eV, 252% of their mean size (0.04 eV without RPBE)", "signs": "differ, but only by RPBE's"}, "rates": {"about": "By transition-state theory, at kT/h over the highest in free energy of the top and the two sides, with no tunnelling, diffusion or count of equivalent paths. Where two fragments meet, a constant is per site, and is to be multiplied by both coverages. The adsorbate's atoms vibrate harmonically on a rigid slab, with imaginary modes and those under 50 cm⁻¹ raised to that, which understates the entropy of what is loosely bound.", "°C": [200, 300, 400], "forward": {"rev-vdW-DF2_zero_point_change_to_the_top_eV": -0.02, "rev-vdW-DF2_prefactor_over_the_top_at_300_°C_per_s": "1.6e+13", "log10_rate_constant_per_s": {"rev-vdW-DF2": [4.6, 6.1, 7.2], "r²SCAN+rVV10": [3.9, 5.5, 6.7], "optB88-vdW": [4.0, 5.7, 6.8], "RPBE": [5.5, 6.9, 7.8], "range": [1.6, 1.4, 1.1], "range_without_RPBE": [0.7, 0.6, 0.5]}}, "backward": {"rev-vdW-DF2_zero_point_change_to_the_top_eV": -0.17, "rev-vdW-DF2_prefactor_over_the_top_at_300_°C_per_s": "1.2e+11", "log10_rate_constant_per_s": {"rev-vdW-DF2": [5.0, 6.1, 6.8], "r²SCAN+rVV10": [4.7, 5.8, 6.6], "optB88-vdW": [4.8, 5.9, 6.7], "RPBE": [2.7, 4.1, 5.2], "range": [2.3, 2.0, 1.6], "range_without_RPBE": [0.3, 0.3, 0.2]}}}, "in_rev-vdW-DF2": {"apart": {"Sc(CH3)Br2*": "Sc to 3 Al and 1 Sc; Br to 1 Sc (×2); C to 1 Sc", "H*": "H to 2 Al and 1 Sc", "ScBr2*": "Sc to 3 Al and 2 Sc; Br to 1 Sc (×2)", "CH4*": "no bond to the slab"}, "along_the_path": {"before": {"eV_against_the_top_on_the_structures_mesh": -0.55, "parting_Sc1–C4_Å": 2.26, "forming_C4–H8_Å": 2.63, "bonded": "Sc to 3 Al and 1 Sc; Br to 1 Sc (×2); C to 1 Sc; H to 1 Al and 1 Sc"}, "top": {"eV_against_the_top_on_the_structures_mesh": 0.0, "parting_Sc1–C4_Å": 2.29, "forming_C4–H8_Å": 1.64, "bonded": "Sc to 3 Al; Br to 1 Sc (×2); H to 1 Al and 1 Sc"}, "after": {"eV_against_the_top_on_the_structures_mesh": -0.89, "parting_Sc1–C4_Å": 2.65, "forming_C4–H8_Å": 1.11, "bonded": "Sc to 3 Al; Br to 1 Sc (×2)"}}, "at_the_top": {"bonds_to_the_slab_Å": {"Sc1–Al(s)": [2.84, 2.86, 2.9], "Br2–Sc(s)": [2.79], "Br3–Sc(s)": [2.79], "H8–Al(s)": [1.97], "H8–Sc(s)": [2.27]}, "own_bonds_Å": {"Sc1–Br2": 2.65, "Sc1–Br3": 2.64, "Sc1–C4": 2.29, "C4–H5": 1.1, "C4–H6": 1.11, "C4–H7": 1.1, "Sc1–H8": 1.99}, "bader_charge_e": -0.72, "bader_charges_e": {"Sc1": 1.52, "Br2": -0.7, "Br3": -0.69, "C4": -0.38, "H5": 0.02, "H6": 0.0, "H7": -0.0, "H8": -0.48}, "work_function_eV": {"clean": 4.43, "with_it": 4.38}, "d_band_centre_of_the_bonded_atoms_when_clean_eV": 1.95, "largest_move_of_a_slab_atom_Å": 0.27, "wavenumbers_cm-1": "937i 32 35 57 71 95 96 102 146 181 209 234 241 360 458 658 802 1130 1259 1378 1388 2844 2945 2981", "structure_Å": "Sc1 0.00 0.00 2.06; Br2 -2.20 1.30 2.75; Br3 -0.08 -2.55 2.74; C4 1.95 0.86 2.91; H5 2.21 0.01 3.56; H6 1.29 1.58 3.44; H7 2.88 1.40 2.68; H8 1.87 0.22 1.40; Al(s) -0.02 1.78 -0.23; Al(s) 1.47 -0.83 -0.22; Al(s) -1.44 -0.79 -0.28; Sc(s) -2.87 1.67 0.07; Sc(s) -0.03 -3.26 0.05; Sc(s) 2.83 1.66 -0.08"}}, "run_times": ["a search for a fragment's poses with the learned potential PET-MAD (71 atoms): 396 s on 16 vCPUs (AMD EPYC).", "a search for a step's saddles with the learned potential PET-MAD (72 atoms): 1,662 s on 16 vCPUs (AMD EPYC).", "rev-vdW-DF2 search for a saddle and its ends in our DFT code, with the learned potential PET-MAD choosing the steps (72 atoms): 484 s on 16 vCPUs (AMD EPYC).", "rev-vdW-DF2 relaxation of a slab in our DFT code (64 atoms): 17 s on 16 vCPUs (AMD EPYC).", "rev-vdW-DF2 single point on a slab in our DFT code, with a search for lower electronic states, 3 runs (64 to 72 atoms): 14 to 142 s each on 16 vCPUs (AMD EPYC).", "r²SCAN+rVV10 single point on a slab in our DFT code, with a search for lower electronic states, 2 runs (64 to 72 atoms): 59 to 72 s each on 16 vCPUs (AMD EPYC).", "optB88-vdW single point on a slab in our DFT code, with a search for lower electronic states, 2 runs (64 to 72 atoms): 23 to 27 s each on 16 vCPUs (AMD EPYC).", "RPBE single point on a slab in our DFT code, with a search for lower electronic states, 2 runs (64 to 72 atoms): 12 to 20 s each on 16 vCPUs (AMD EPYC).", "searches for saddles and their ends with a learned potential, and not DFT (72 atoms): 24 s on one shared H100.", "rev-vdW-DF2 force constants of an adsorbate by finite differences in our DFT code, 2 runs (72 atoms): 234 to 251 s each on 16 vCPUs (AMD EPYC)."]}